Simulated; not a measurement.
{"formula": "BaTi5O11", "space_group": "P2_1/c", "property": "point defect", "of": {"defect": "interstitial H"}, "method": {"name": "HSE06 supercell at one k-point, with the atoms relaxed from where r²SCAN left them after a search in PBEsol, and corrected for its size, with r²SCAN's changes of energy in a larger supercell of 272 atoms", "program": "VASP 6.6.1, with our DFT code for the band gap and the permittivities, and pydefect 0.10.1 for the correction", "known_error": "Hydrogen's levels were 0.09 eV from measured ones on average in eight semiconductors, though in wide gaps it came out deep where a shallow state is also seen; those tests had no larger supercell and no relaxation in the hybrid."}, "notes": ["Charges from +1 to −1 were calculated, in a supercell of 136 atoms whose images lie 9.9 Å apart. There, at one mean-value k-point, away from Γ, VASP relaxed 43 defect structures with PBEsol, and then, with r²SCAN, the best at each charge that the defect held. A relaxation stops, often at its first step in the second functional, once it is predicted to gain under 4 meV more in the first or 8 meV in the second, and that gain is counted. One that runs out of steps may have up to 50 meV left. The size correction (after Kumagai and Oba) uses a static permittivity of 41 to 60 by axis.", "Only its likeliest places were calculated, so a lower one may have been missed. Only the nearest neighbours are listed, so longer bonds may be left out.", "In such a compound of Ti, HSE06's gap may be too wide as well as too narrow, and the levels' depths err with it.", "The remaining notes are on the crystal's structure and ground state.", "In a wide-gap oxide of Ti, V, Nb, Ta, Mo or W, the gap in r²SCAN is typically 0 to 15% below the measured edge of absorption, by our tests."], "caution": "Some of these results are doubtful; see the notes after them.", "values": {"host_band_gap_eV": 4.37, "stable_charges": null, "transition_levels": [{"charges": "+1/0", "above_valence_band_eV": null, "below_conduction_band_eV": null}]}, "structure": {"cell": {"a": 7.545, "b": 14.091, "c": 9.939, "beta": 130.28}, "sites": [["Ba", "4e", 0.0344, 0.0823, 0.2346], ["Ti", "4e", 0.0239, 0.661, 0.6559], ["Ti", "4e", 0.2395, 0.1758, 0.6894], ["Ti", "4e", 0.295, 0.6611, 0.0512], ["Ti", "4e", 0.4764, 0.5095, 0.7314], ["Ti", "4e", 0.4906, 0.1743, 0.07], ["O", "4e", 0.0195, 0.6037, 0.84], ["O", "4e", 0.0123, 0.7477, 0.0063], ["O", "4e", 0.2114, 0.5716, 0.6713], ["O", "4e", 0.2346, 0.2394, 0.8709], ["O", "4e", 0.2474, 0.0871, 0.0254], ["O", "4e", 0.2666, 0.7412, 0.8749], ["O", "4e", 0.2809, 0.0833, 0.5835], ["O", "4e", 0.2991, 0.5909, 0.2281], ["O", "4e", 0.4799, 0.2412, 0.2428], ["O", "4e", 0.4988, 0.0979, 0.9119], ["O", "4e", 0.5063, 0.5745, 0.1065]], "relaxed_in": "r²SCAN", "starting_structure": "a measured one from the Crystallography Open Database"}, "ground_state": {"method": "r²SCAN", "program": "our DFT code", "energy_above_hull_meV_per_atom": 1, "magnetic_order": "none"}, "notes_on_the_results": {"notes": ["VASP then relaxed the perfect cell and three of the defect's structures in HSE06, on the same lattice. The perfect cell's atoms moved by up to 0.05 Å, which gained 0.20 eV, and the defect's structures were given the same moves beforehand. The valence-band top is the perfect cell's highest level, moved by r²SCAN's step from its k-point to the true top. The gap of 4.37 eV is HSE06's by our DFT code on r²SCAN's structure, plus the 0.08 eV by which relaxing widened it at the cell's k-point.", "The study in r²SCAN has these doubts. An electron traps itself beside it by 0.41 eV, and in the perfect crystal by 0.36 eV, so the defect hardly binds it, and the energy and levels at a charge of 0 aren't counted. The hybrid started only from its structures, so a level beside a charge of 0 isn't settled here either.", "With r²SCAN, VASP also relaxed the states that are stable or nearly so in a larger supercell, of 272 atoms whose images lie 15.3 Å apart, and corrected them likewise. That changed their energies by 0.00 eV at +1, −0.01 eV at 0 and +0.01 eV at −1. HSE06 wasn't run in that cell, and its energies at those charges are given the same changes.", "As the Fermi level rises through the gap, the defect's charge seems to go from +1 to 0. (+1/0) isn't settled, and came out 3.89 eV above the valence-band top and 0.47 eV below the conduction-band bottom. No negative state was found to be stable in the gap (but no starting structure put a second electron into the first one's distortion).", "Counting from the valence-band top, the study from r²SCAN's energies, in HSE06's gap of 4.29 eV on r²SCAN's structure, has (+1/0) at 3.88 eV. That study's energy at a charge of 0 isn't plain r²SCAN's, whose self-interaction tends to spread a carrier. The trapped electron's energy is taken from its orbital, as calculated in the same structure without that carrier. Not all of that study's levels are settled.", "At a charge of +1, it has 1 O at 0.98 Å. At a charge of 0, with one unpaired electron and 78% of the atoms' spin on one Ti, it has 1 O at 0.98 Å.", "At a charge of −1 it can rearrange, but the best such structure that was found misses being stable by 0.50 eV where it comes nearest: it has 2 Ti at 1.72 to 1.79 Å and 4 O at 2.02 to 2.09 Å.", "The defect's own relaxation in HSE06 gained 0.02 eV at +1, 0.07 eV at 0 and 0.02 eV at −1. With self-interaction taken out, the study in r²SCAN traps an electron 0.41 eV from the conduction-band bottom, at a charge of 0. Methods can differ by half an eV or more on such a carrier, even on one structure.", "From H₂ gas at 1000 K and 1 bar, whatever else that would form, H⁺ costs −2.70 eV with the Fermi level at the valence-band top.", "The following capture's numbers are only for information, and aren't settled, since its level isn't. At a charge of 0 the defect can capture a hole from the valence-band top, which frees 3.89 eV. The atoms then move, by 1.6 amu^½ Å in mass-weighted distance, and give 0.99 eV to phonons, so the emission peaks at 2.90 eV. Of that relaxation, 0.25 eV is the correction for the cell's size, mostly for the ions' polarisation beyond it. The motion and its forces are only those within the cell. By the forces that set off that motion, the phonons' mean energy is 83 meV, and so the Huang–Rhys factor is 12. That makes the band 0.68 eV wide at half its height in the cold, and 0.70 eV at 300 K. The two states' parabolas cross 2.1 eV up, which is the classical barrier to capture without light. Any error in HSE06's gap passes into these energies."]}, "run_times": {"this_property": ["Our DFT code, r²SCAN single point (68 atoms, 12 k-points): 27 s on 4 vCPUs (Intel Xeon 6975P-C).", "Our DFT code, HSE06 single point with band energies (68 atoms, 8 k-points, bands at 4 k-points): 9.8 min on 32 vCPUs (Intel Xeon).", "Our DFT code, r²SCAN single point with band energies (68 atoms, 24 k-points, bands at 4 k-points): 56 s on 4 vCPUs (AMD EPYC 9R45).", "Our DFT code, r²SCAN DFPT Γ-point phonons, permittivity and Born charges with their ground state (68 atoms, 12 k-points, further k-points of its own for the field's response): 8.8 min on 16 vCPUs (AMD EPYC).", "pydefect, finite-size charge corrections, 58 runs: 2 to 9 s each on 4 vCPUs (AMD EPYC), summing to 3.0 min.", "Its runs, timed or not, include those on the perfect crystal, and the semilocal search for the defect's structures."]}}